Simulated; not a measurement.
{"subject": "A step of wet etching: the In–O bond of In(OH)₂(H₂O)–OIn(OH)₂(H₂O), attacked in water by HF₂⁻, with 3 further water molecules", "context": "The cluster is a free molecule that stands for one site of In₂O₃, with no lattice to hold it. A metal starts with at most four neighbours here, fewer than it has in many solids, and so may react far more easily than its film. Its levels include its uptake of water, which is taken to be fast, so they aren't like for like with a nonmetal's. It can take up only the case's own few waters, which it shares with any second metal, so it may still have too few. The etchant is met in buffered and dilute HF. Clusters and etchants are crossed systematically, so this needn't be a workable etch, and one step's rate isn't a film's etch rate.", "cluster_smiles": "[OH][In]([OH])(<-[OH2])[O:2][In:1]([OH])([OH])<-[OH2]", "etchant_smiles": "[F-:3].F", "numbered_atoms": "1 is the centre, 2 leaves it, and 3 or an atom like it attacks. Protons on N, O, S and halogens are free to move, so the names are of the starting forms.", "total_charge": -1, "method": {"search": "A learned potential (OrbMol-v2), with a correction for the solvent that we fitted to DFT, searched at random for the complexes, intermediates and saddles, with protons passing directly or by way of the other molecules. It kept only paths on which the named etchant breaks the named bond, though a water may bind the centre too, and which leave the cluster's other bonds whole. So an attack by another of the molecules, on another bond or on a capping group may be faster. It also left out structures with a further bridge to a metal, which can be much lower. Most of that search ran on a quicker network that we taught to copy the potential, which then refined the lowest. A second search tried more of the waters on each metal, and other ways of sharing them and their protons, at the minima and saddles of the likelier paths, and a third did so again at those that then seemed to decide the barrier. DFT converged those that seemed clearly lower, and ωB97M-V chose among them. B3LYP-D4 binds each of a metal's ligands about 10 kJ/mol more weakly than ωB97M-V. That, and its liking for H₃O⁺, were then allowed for in choosing those forms, the paths and the side wells. All structures are closed shells, so no path by way of radicals, or of the solid's own electrons and holes, was searched.", "structures_and_vibrations": "B3LYP-D4 in PySCF, in a C-PCM continuum of water with SMD's radii (but at least 2 Å for metals), then converged the lowest candidates, followed each saddle downhill to both its ends by relaxations in short steps, and gave the vibrations, by differences of its forces. Its basis is def2-SVP on H to F, and def2-TZVP on heavier atoms without the main groups' f functions, with diffuse functions on N, chalcogens and halogens. Every structure, vibration and energy here is from DFT or beyond. ", "energies": "Final energies are single points by PySCF, in the def2-TZVPD basis with density fitting, in SMD's continuum of water at 25 °C, with SMD18's radii for Br and I and at least 2 Å for each metal. Elements past Kr have def2's scalar-relativistic core potentials, and there is no other relativity, no spin–orbit coupling and no counterpoise correction. The second continuum is C-PCM, with 1.2 times the van der Waals radii (1.32 Å for H, and at least 2.4 Å for metals) and no surface tensions. The values in a vacuum are on the same structures. There most ions with two or more negative charges don't bind their last electrons, which only the basis holds in. CCSD(T) is a composite estimate of its basis limit in a vacuum, with ωB97M-V's solvation energy added: Hartree–Fock in quadruple zeta, MP2's correlation extrapolated from triple and quadruple zeta (both by PySCF), and Psi4's DLPNO-CCSD(T) less its local MP2 in triple zeta, with its normal cut-offs, but for a tight one on pairs and looser ones on triples. The bases are jun-cc-pV(n+d)Z for H, B to F and Al to Cl, cc-pwCVnZ for the d block, and aug-cc-pwCVnZ less its highest diffuse shell for the heavier p block, with core potentials from Cu on. The d block's outer cores and the heavier p block's d shells are correlated, and other cores are frozen. On 14 small reactions of ours, the local approximation was 0.014 eV (0.6% of their mean size) from canonical CCSD(T) on average, and at most 0.04 eV (3%), and bound every complex a little too weakly.", "charges_and_bond_orders": "Charges, Wiberg's bond orders (both in intrinsic atomic orbitals) and frontier levels are ωB97M-V's in SMD. Atoms are numbered by their lines in that point's own structure, and angles are in degrees.", "free_energies": "A free energy adds to each method's energy the zero-point and thermal terms of a rigid rotor and harmonic oscillator, with Grimme's free-rotor entropy for soft modes, at 1 mol/L. Each state is the lowest arrangement that was found for it, with no symmetry number or entropy of conformers, so values are for one bond. Changes of conformer and of hydrogen bonds, the moves of protons away from an intermediate's centre or within the reactants' and products' complexes, and a metal's uptake of water are all taken to be fast.", "barriers_and_rates": "The barrier is the largest rise in free energy along the path, from the separate reactants, their complex, or any intermediate that is reached before that rise's top. B3LYP-D4, with estimated thermal terms, judges which minima off the path are so reached. But where such a minimum seemed deep enough to raise the barrier, and its way in lay within about 30 kJ/mol of that top, ωB97M-V at 25 °C settles it for all methods. Every method's barrier is along the path that is lowest by ωB97M-V, which needn't be its own lowest. Rates are Eyring's, with no tunnelling or recrossing. The continuum is that of pure water at 25 °C at every temperature, which is a rough stand-in for a hot or concentrated bath, and its own entropy is counted in the energy. Bringing molecules together costs a gas's entropy here, so a barrier from the separate reactants probably grows too fast with temperature, by roughly 15 kJ/mol in 100 K, and these rates give no reliable activation energy."}, "known_errors": "These calculations missed their check against measurements, in every method. On 31 measured rates of molecules in water, ωB97M-V's barriers are 13 kJ/mol (17%) off on average, which is over a hundredfold in rate. It orders 49 of 53 clearly different pairs of molecules' rates rightly, but its differences are about as far off as the measured ones are large. Against 19 etch rates of Si, Ge and their compounds, each taken as one site's barrier, it's 27 kJ/mol (30%) off, and orders only 16 of 21 clear pairs rightly, so it doesn't predict selectivities. Its 22 activation energies are 30 kJ/mol (51%) too low on average. No molecule tested an oxidation, fluoride's attack on Si, or any bond of Si or Ge but Si–O, and nothing tested HfO₂, ZrO₂, a low-k film or any III–V compound but AlN. For metals, ωB97M-V's barriers are 15 kJ/mol (29%) too low on average for eight exchanges on dissolved Al and Ga. Against nine etch rates of metals' oxides they are 44 (54%) too low, and order only 8 of 14 clear pairs rightly. In our own tests, three new searches in place of the one, with an earlier and less thorough way of following them up, moved 102 barriers by 4 kJ/mol (6%) on average, 13 of them by over 10, and by at most 26. Converging and vibrating the structures again in a triple-zeta basis on every atom moved 21 smaller cases' barriers by 1.2 kJ/mol (1.4%) on average, and by at most 4. The forces leave out the grid's response. Adding it, on a finer grid, moved 34 structures' free energies by 0.3 kJ/mol on average (0.4% of a typical barrier), and by at most 3.", "separate_reactants": {"about": "The zero of every level is the cluster alone at 1 mol/L, and the etchant together with its waters at 1 mol/L, each in the continuum. The cluster's form has OH(In) and OH(In)(In) in place of the named form's O(In)(In) and OH₂(In), since none was found that is clearly lower by ωB97M-V. Its metal has taken up no more water there, so the other levels include any that it then binds. The etchant's waters are arranged as in a further search, for forms with fewer hydrogen bonds, whose softer vibrations lower the free energy. ", "cluster": {"centre": "In6", "centre's_charge": 1.66, "centre's_neighbours": [{"atoms": "In6–O5", "group": "OH(In), which leaves", "length_ang": 2.16, "bond_order": 0.38, "charge": -0.91, "hydrogen_bonds_accepted": 0}, {"atoms": "In6–O7", "group": "OH", "length_ang": 2.063, "bond_order": 0.56, "charge": -0.96, "hydrogen_bonds_accepted": 1, "angle_from_the_leaving_atom": 94}, {"atoms": "In6–O8", "group": "OH", "length_ang": 2.091, "bond_order": 0.5, "charge": -0.92, "hydrogen_bonds_accepted": 1, "angle_from_the_leaving_atom": 99}, {"atoms": "In6–O9", "group": "OH", "length_ang": 2.041, "bond_order": 0.64, "charge": -0.98, "hydrogen_bonds_accepted": 0, "angle_from_the_leaving_atom": 112}], "highest_filled_eV": -10.6, "lowest_empty_eV": -0.136}, "etchant_with_its_waters": {"molecules": "HF₂⁻ + 3 H₂O", "highest_filled_eV": -11.33, "imaginary_modes_counted_as_real_per_cm": ["52i"]}}, "mechanism": "binding first: the metal takes a new group, beside its waters or in place of one, and the bond breaks afterwards", "lowest_path_found": [{"point": "the reactants' complex", "molecules": "In₂H₁₅O₁₀⁺ + 2 F⁻", "free_energy_at_25_C_kJ_per_mol": {"ωB97M-V": -53.7, "PBE0-D3(BJ)": -41.7, "r²SCAN-D4": -71.2, "LC-ωPBE-D3(BJ)": -45.0, "ωB97M-V in C-PCM": -83.3}, "energy_without_thermal_terms_by_ωB97M-V_kJ_per_mol": -150.4, "centre": "In6", "centre's_charge": 1.56, "centre's_neighbours": [{"atoms": "In6–O5", "group": "OH(In), which leaves", "length_ang": 2.201, "bond_order": 0.34, "charge": -0.9, "hydrogen_bonds_accepted": 0}, {"atoms": "In6–O4", "group": "OH₂", "length_ang": 2.281, "bond_order": 0.29, "charge": -0.78, "hydrogen_bonds_accepted": 0, "angle_from_the_leaving_atom": 85}, {"atoms": "In6–O7", "group": "OH₂", "length_ang": 2.295, "bond_order": 0.27, "charge": -0.77, "hydrogen_bonds_accepted": 0, "angle_from_the_leaving_atom": 82}, {"atoms": "In6–O8", "group": "OH", "length_ang": 2.092, "bond_order": 0.55, "charge": -1.02, "hydrogen_bonds_accepted": 0, "angle_from_the_leaving_atom": 173}, {"atoms": "In6–O9", "group": "OH₂", "length_ang": 2.286, "bond_order": 0.28, "charge": -0.77, "hydrogen_bonds_accepted": 0, "angle_from_the_leaving_atom": 89}, {"atoms": "In6–O14", "group": "OH", "length_ang": 2.13, "bond_order": 0.45, "charge": -0.92, "hydrogen_bonds_accepted": 1, "angle_from_the_leaving_atom": 86}]}, {"point": "saddle 1", "what": "Between the two ends of its descents, In6–F11 forms and In6–O7 breaks.", "unstable_mode_per_cm": "116i", "that_mode_mostly_changes": ["In6–F11"], "free_energy_at_25_C_kJ_per_mol": {"ωB97M-V": -24.5, "PBE0-D3(BJ)": -4.9, "r²SCAN-D4": -41.7, "LC-ωPBE-D3(BJ)": -9.6, "ωB97M-V in C-PCM": -56.7}, "energy_without_thermal_terms_by_ωB97M-V_kJ_per_mol": -122.5, "centre": "In6", "centre's_charge": 1.57, "centre's_neighbours": [{"atoms": "In6–O5", "group": "OH(In), which leaves", "length_ang": 2.139, "bond_order": 0.4, "charge": -0.9, "hydrogen_bonds_accepted": 0}, {"atoms": "In6–O4", "group": "OH₂", "length_ang": 2.274, "bond_order": 0.28, "charge": -0.76, "hydrogen_bonds_accepted": 0, "angle_from_the_leaving_atom": 87}, {"atoms": "In6–O7", "group": "OH₂", "length_ang": 2.385, "bond_order": 0.22, "charge": -0.77, "hydrogen_bonds_accepted": 0, "angle_from_the_leaving_atom": 86}, {"atoms": "In6–O8", "group": "OH", "length_ang": 2.064, "bond_order": 0.59, "charge": -1.0, "hydrogen_bonds_accepted": 0, "angle_from_the_leaving_atom": 171}, {"atoms": "In6–O9", "group": "OH₂", "length_ang": 2.295, "bond_order": 0.28, "charge": -0.77, "hydrogen_bonds_accepted": 0, "angle_from_the_leaving_atom": 89}, {"atoms": "In6–F11", "group": "F", "length_ang": 2.584, "bond_order": 0.15, "charge": -0.75, "hydrogen_bonds_accepted": 2, "angle_from_the_leaving_atom": 80}, {"atoms": "In6–O14", "group": "OH₂", "length_ang": 2.317, "bond_order": 0.26, "charge": -0.77, "hydrogen_bonds_accepted": 0, "angle_from_the_leaving_atom": 91}]}, {"point": "intermediate 1", "what": "an intermediate with the bond whole, and a new group other than water on the metal", "molecules": "In₂H₁₃O₉F + F⁻ + H₂O", "free_energy_at_25_C_kJ_per_mol": {"ωB97M-V": -73.6, "PBE0-D3(BJ)": -57.6, "r²SCAN-D4": -88.7, "LC-ωPBE-D3(BJ)": -61.8, "ωB97M-V in C-PCM": -103.5}, "energy_without_thermal_terms_by_ωB97M-V_kJ_per_mol": -165.4, "centre": "In6", "centre's_charge": 1.55, "centre's_neighbours": [{"atoms": "In6–O5", "group": "OH(In), which leaves", "length_ang": 2.206, "bond_order": 0.34, "charge": -0.9, "hydrogen_bonds_accepted": 0}, {"atoms": "In6–O7", "group": "OH", "length_ang": 2.097, "bond_order": 0.54, "charge": -1.02, "hydrogen_bonds_accepted": 0, "angle_from_the_leaving_atom": 174}, {"atoms": "In6–O8", "group": "OH₂", "length_ang": 2.303, "bond_order": 0.27, "charge": -0.78, "hydrogen_bonds_accepted": 0, "angle_from_the_leaving_atom": 89}, {"atoms": "In6–O9", "group": "OH", "length_ang": 2.139, "bond_order": 0.43, "charge": -0.93, "hydrogen_bonds_accepted": 1, "angle_from_the_leaving_atom": 85}, {"atoms": "In6–F11", "group": "F", "length_ang": 2.133, "bond_order": 0.36, "charge": -0.7, "hydrogen_bonds_accepted": 1, "angle_from_the_leaving_atom": 87}, {"atoms": "In6–O14", "group": "OH₂", "length_ang": 2.324, "bond_order": 0.26, "charge": -0.77, "hydrogen_bonds_accepted": 0, "angle_from_the_leaving_atom": 83}]}, {"point": "saddle 2", "what": "Between the two ends of its descents, In6–F10 forms.", "unstable_mode_per_cm": "91i", "that_mode_mostly_changes": ["In6–F10"], "free_energy_at_25_C_kJ_per_mol": {"ωB97M-V": -39.2, "PBE0-D3(BJ)": -25.8, "r²SCAN-D4": -53.3, "LC-ωPBE-D3(BJ)": -27.9, "ωB97M-V in C-PCM": -62.9}, "energy_without_thermal_terms_by_ωB97M-V_kJ_per_mol": -138.1, "centre": "In6", "centre's_charge": 1.57, "centre's_neighbours": [{"atoms": "In6–O5", "group": "OH(In), which leaves", "length_ang": 2.149, "bond_order": 0.38, "charge": -0.91, "hydrogen_bonds_accepted": 0}, {"atoms": "In6–O7", "group": "OH₂", "length_ang": 2.296, "bond_order": 0.27, "charge": -0.77, "hydrogen_bonds_accepted": 0, "angle_from_the_leaving_atom": 88}, {"atoms": "In6–O8", "group": "OH", "length_ang": 2.111, "bond_order": 0.47, "charge": -0.93, "hydrogen_bonds_accepted": 1, "angle_from_the_leaving_atom": 96}, {"atoms": "In6–O9", "group": "OH", "length_ang": 2.067, "bond_order": 0.59, "charge": -1.0, "hydrogen_bonds_accepted": 0, "angle_from_the_leaving_atom": 143}, {"atoms": "In6–F10", "group": "F", "length_ang": 2.876, "bond_order": 0.1, "charge": -0.69, "hydrogen_bonds_accepted": 3, "angle_from_the_leaving_atom": 61}, {"atoms": "In6–F11", "group": "F", "length_ang": 2.126, "bond_order": 0.37, "charge": -0.7, "hydrogen_bonds_accepted": 1, "angle_from_the_leaving_atom": 90}]}, {"point": "intermediate 2", "what": "an intermediate with the bond whole, and a new group other than water on the metal", "molecules": "In₂H₁₁O₈F₂⁻ + 2 H₂O", "free_energy_at_25_C_kJ_per_mol": {"ωB97M-V": -76.9, "PBE0-D3(BJ)": -59.6, "r²SCAN-D4": -91.0, "LC-ωPBE-D3(BJ)": -63.8, "ωB97M-V in C-PCM": -116.6}, "energy_without_thermal_terms_by_ωB97M-V_kJ_per_mol": -174.1, "centre": "In6", "centre's_charge": 1.59, "centre's_neighbours": [{"atoms": "In6–O5", "group": "OH(In), which leaves", "length_ang": 2.187, "bond_order": 0.35, "charge": -0.91, "hydrogen_bonds_accepted": 0}, {"atoms": "In6–O7", "group": "OH₂", "length_ang": 2.279, "bond_order": 0.28, "charge": -0.77, "hydrogen_bonds_accepted": 0, "angle_from_the_leaving_atom": 90}, {"atoms": "In6–O8", "group": "OH", "length_ang": 2.119, "bond_order": 0.46, "charge": -0.94, "hydrogen_bonds_accepted": 1, "angle_from_the_leaving_atom": 89}, {"atoms": "In6–O9", "group": "OH₂", "length_ang": 2.299, "bond_order": 0.28, "charge": -0.75, "hydrogen_bonds_accepted": 0, "angle_from_the_leaving_atom": 86}, {"atoms": "In6–F10", "group": "F", "length_ang": 2.125, "bond_order": 0.36, "charge": -0.69, "hydrogen_bonds_accepted": 1, "angle_from_the_leaving_atom": 89}, {"atoms": "In6–F11", "group": "F", "length_ang": 2.079, "bond_order": 0.43, "charge": -0.73, "hydrogen_bonds_accepted": 0, "angle_from_the_leaving_atom": 173}]}, {"point": "saddle 3", "what": "Between the two ends of its descents, In6–O5 breaks.", "unstable_mode_per_cm": "102i", "that_mode_mostly_changes": ["O5–In6"], "free_energy_at_25_C_kJ_per_mol": {"ωB97M-V": -42.0, "PBE0-D3(BJ)": -30.9, "r²SCAN-D4": -56.6, "LC-ωPBE-D3(BJ)": -34.1, "ωB97M-V in C-PCM": -77.8}, "energy_without_thermal_terms_by_ωB97M-V_kJ_per_mol": -132.9, "centre": "In6", "centre's_charge": 1.6, "centre's_neighbours": [{"atoms": "In6–O5", "group": "OH(In), which leaves", "length_ang": 3.007, "bond_order": 0.07, "charge": -0.94, "hydrogen_bonds_accepted": 1}, {"atoms": "In6–O7", "group": "OH₂", "length_ang": 2.266, "bond_order": 0.28, "charge": -0.76, "hydrogen_bonds_accepted": 0, "angle_from_the_leaving_atom": 93}, {"atoms": "In6–O8", "group": "OH", "length_ang": 2.087, "bond_order": 0.49, "charge": -0.92, "hydrogen_bonds_accepted": 2, "angle_from_the_leaving_atom": 65}, {"atoms": "In6–O9", "group": "OH", "length_ang": 2.093, "bond_order": 0.49, "charge": -0.92, "hydrogen_bonds_accepted": 1, "angle_from_the_leaving_atom": 81}, {"atoms": "In6–F10", "group": "F", "length_ang": 2.119, "bond_order": 0.38, "charge": -0.7, "hydrogen_bonds_accepted": 1, "angle_from_the_leaving_atom": 88}, {"atoms": "In6–F11", "group": "F", "length_ang": 2.071, "bond_order": 0.43, "charge": -0.73, "hydrogen_bonds_accepted": 0, "angle_from_the_leaving_atom": 173}]}, {"point": "the products' complex", "molecules": "InH₇O₅ + InH₄O₃F₂⁻ + 2 H₂O", "free_energy_at_25_C_kJ_per_mol": {"ωB97M-V": -43.6, "PBE0-D3(BJ)": -35.5, "r²SCAN-D4": -58.5, "LC-ωPBE-D3(BJ)": -37.4, "ωB97M-V in C-PCM": -74.3}, "energy_without_thermal_terms_by_ωB97M-V_kJ_per_mol": -135.0, "centre": "In6", "centre's_charge": 1.63, "centre's_neighbours": [{"atoms": "In6–O5", "group": "OH(In), which leaves", "length_ang": 3.595, "bond_order": 0, "charge": -0.96, "hydrogen_bonds_accepted": 1}, {"atoms": "In6–O7", "group": "OH₂", "length_ang": 2.255, "bond_order": 0.29, "charge": -0.77, "hydrogen_bonds_accepted": 0}, {"atoms": "In6–O8", "group": "OH", "length_ang": 2.086, "bond_order": 0.49, "charge": -0.91, "hydrogen_bonds_accepted": 2}, {"atoms": "In6–O9", "group": "OH", "length_ang": 2.091, "bond_order": 0.5, "charge": -0.92, "hydrogen_bonds_accepted": 1}, {"atoms": "In6–F10", "group": "F", "length_ang": 2.118, "bond_order": 0.38, "charge": -0.7, "hydrogen_bonds_accepted": 1}, {"atoms": "In6–F11", "group": "F", "length_ang": 2.055, "bond_order": 0.46, "charge": -0.72, "hydrogen_bonds_accepted": 0}]}], "barrier": {"at_25_C_kJ_per_mol": {"ωB97M-V": 35.0, "PBE0-D3(BJ)": 36.7, "r²SCAN-D4": 35.4, "LC-ωPBE-D3(BJ)": 35.4, "ωB97M-V in C-PCM": 42.3}, "range_over_the_methods_kJ_per_mol": 7.3, "that_range_as_percent_of_ωB97M-V's_barrier": 21, "by_ωB97M-V_it_runs": "from intermediate 2 to saddle 3", "its_parts_by_ωB97M-V_kJ_per_mol": {"energy_in_a_vacuum": 58.8, "the_continuum": -17.6, "zero_point_energy": -4.8, "thermal_enthalpy": 0.0, "minus_T_times_entropy": -1.4}, "the_same_rise_by_the_structures'_B3LYP-D4_kJ_per_mol": 29.3}, "rates": [{"celsius": 25, "barrier_by_ωB97M-V_kJ_per_mol": 35.0, "log10_of_the_rate_per_second_with_1_mol_per_L_of_etchant": {"ωB97M-V": 6.7, "PBE0-D3(BJ)": 6.4, "r²SCAN-D4": 6.6, "LC-ωPBE-D3(BJ)": 6.6, "ωB97M-V in C-PCM": 5.4}}, {"celsius": 80, "barrier_by_ωB97M-V_kJ_per_mol": 35.4, "log10_of_the_rate_per_second_with_1_mol_per_L_of_etchant": {"ωB97M-V": 7.6, "PBE0-D3(BJ)": 7.4, "r²SCAN-D4": 7.5, "LC-ωPBE-D3(BJ)": 7.6, "ωB97M-V in C-PCM": 6.6}}], "net_reaction": {"about": "That bond's reaction with the neutral reagent, between separate molecules in the continuum with no explicit water, each at 1 mol/L but for water, which is pure. The form of [OH][In]([OH])(<-[OH2])[O][In]([OH])([OH])<-[OH2] that is used has OH(In) and OH(In)(In) in place of the named form's O(In)(In) and OH₂(In), since none was found that is clearly lower by ωB97M-V. Against eight measured equilibria, ωB97M-V's net reactions are 28 kJ/mol (109%) too favourable for the four in which HF replaces a borate's OH, and 6 (47%) off on average for the rest. Against the NBS tables (Wagman et al., J. Phys. Chem. Ref. Data 11, Suppl. 2, 1982), ωB97M-V in SMD hydrates a lone HF 14 kJ/mol (43%) too weakly, and a water 4 kJ/mol (16%) too strongly, which by itself makes the side with HF too high.", "smiles": "F + [OH][In]([OH])(<-[OH2])[O][In]([OH])([OH])<-[OH2] >> [OH][In]([OH])(<-[OH2])[F] + [OH][In]([OH])([OH])<-[OH2]", "free_energy_at_25_C_kJ_per_mol": {"ωB97M-V": -11.5, "PBE0-D3(BJ)": -5.7, "r²SCAN-D4": -6.1, "LC-ωPBE-D3(BJ)": -12.0, "CCSD(T)": -9.9, "ωB97M-V in C-PCM": -0.2}, "energy_without_thermal_terms_by_ωB97M-V_kJ_per_mol": 18.0}, "other_saddles_or_held_points": {"about": "These are the structures' own B3LYP-D4 energies, with no thermal terms, above the reactants' complex. None is on the paths above.", "list": [{"between": ["the products' complex", "an intermediate with the bond whole, and a new group other than water on the metal"], "is_a_saddle": true, "energy_kJ_per_mol": 21.3, "changing_bonds_ang": ["O–In 2.64"]}, {"between": ["intermediate 2", "an intermediate with the bond whole, and a new group other than water on the metal"], "is_a_saddle": true, "energy_kJ_per_mol": 29.2, "changing_bonds_ang": ["O–H 1.21", "O–H 1.36", "O–H 1.10", "O–H 1.22"]}, {"between": ["the products' complex", "intermediate 1"], "is_a_saddle": true, "energy_kJ_per_mol": 39.2, "changing_bonds_ang": ["O–In 3.35"]}]}, "starts_in_the_search": 11013, "series": ["M(OH)₂(H₂O)–OM(OH)₂(H₂O), in which what changes is the element M", "In(OH)₂(H₂O) bound to a metal through O, in which what changes is the group that leaves", "In(OH)₂(H₂O)–OIn(OH)₂(H₂O) with each etchant"], "structures_ang": {"the separate cluster": ["O 0.322 1.838 3.271", "In 0.537 1.237 1.348", "O 1.541 2.060 -0.217", "O 1.267 -0.824 1.585", "O -1.245 0.577 0.370", "In -0.916 -0.709 -1.333", "O 0.227 0.681 -2.341", "O 0.391 -2.078 -0.445", "O -2.656 -1.521 -2.023", "H 0.375 2.805 3.319", "H 1.168 1.620 -1.017", "H 0.954 -1.406 0.780", "H 2.234 -0.898 1.639", "H 0.788 0.245 -3.000", "H -0.058 -2.907 -0.220", "H -1.901 0.219 0.989", "H -3.028 -0.939 -2.705"], "the reactants' complex": ["O 2.110 0.355 1.972", "In 2.140 0.676 -0.086", "O 3.714 1.301 -1.242", "O -2.540 0.745 -0.029", "O 0.272 0.177 -0.964", "In -1.148 -1.049 0.188", "O -1.927 -1.572 -1.907", "O -2.689 -2.075 1.160", "O -0.502 0.077 2.070", "F -1.059 2.496 1.212", "F -2.904 0.620 -2.537", "O 2.627 -1.518 -0.352", "O 1.277 2.740 0.343", "O 0.375 -2.537 0.193", "H 2.606 -0.451 2.182", "H -0.732 1.031 1.891", "H -2.709 0.859 -1.018", "H -2.049 1.538 0.318", "H -2.363 -0.708 -2.264", "H -2.404 -2.987 1.319", "H 0.504 0.093 2.137", "H 3.703 2.268 -1.302", "H -2.638 -2.230 -1.854", "H 1.731 -2.005 -0.131", "H 2.849 -1.752 -1.267", "H -0.176 0.977 -1.277", "H 1.254 3.303 -0.447", "H 0.310 2.673 0.676", "H 0.368 -3.046 1.017"], "saddle 1": ["O 3.699 0.873 -1.539", "In 2.116 0.326 -0.332", "O 2.068 0.469 1.768", "O 0.002 -2.204 0.914", "O 0.115 0.089 -1.097", "In -1.461 -0.637 0.155", "O -1.757 -2.329 -1.499", "O -3.058 -1.520 1.118", "O -0.555 0.552 1.896", "F -0.695 2.941 0.784", "F -2.776 -0.137 -2.012", "O 1.510 2.547 -0.370", "O 2.177 -1.824 -0.365", "O -2.578 1.388 0.013", "H 4.183 0.073 -1.794", "H -0.630 1.507 1.624", "H 0.908 -2.134 0.415", "H -0.336 -3.097 0.745", "H -0.926 -2.495 -1.972", "H -3.559 -0.834 1.584", "H 0.446 0.424 1.951", "H 2.441 -0.343 2.143", "H -2.229 -1.603 -2.010", "H 0.629 2.731 0.105", "H 2.169 3.127 0.041", "H -0.181 0.874 -1.583", "H 2.954 -2.147 0.115", "H -1.906 2.118 0.145", "H -2.770 1.264 -0.944"], "intermediate 1": ["O -2.025 -1.186 -2.120", "In 0.217 -1.247 -1.831", "O 0.621 -1.278 -3.841", "O -0.065 -2.869 -0.553", "O -0.037 0.597 -0.810", "In -1.043 0.616 1.152", "O -1.837 0.742 3.089", "O -0.026 -1.394 1.631", "O -2.707 -0.233 0.110", "F 2.468 -0.634 1.311", "F -1.542 2.653 0.763", "O 2.385 -1.241 -1.124", "O 0.825 3.739 0.419", "O 1.011 1.418 1.887", "H -2.304 -0.561 -2.808", "H -3.203 -0.845 0.673", "H -0.142 -2.036 0.863", "H -0.917 -3.290 -0.742", "H -1.713 -0.109 3.533", "H 0.952 -1.209 1.616", "H -2.381 -0.805 -1.210", "H 1.580 -1.323 -3.974", "H -0.126 3.469 0.510", "H 2.451 -0.975 -0.138", "H 2.931 -0.606 -1.613", "H 0.809 1.066 -0.748", "H 0.910 4.561 0.925", "H 1.207 2.245 1.387", "H 1.699 0.735 1.641"], "saddle 2": ["O 0.486 -2.805 -0.860", "In 1.308 -1.525 0.839", "O 2.678 -0.802 -0.553", "O 2.096 0.024 2.310", "O -0.448 -0.337 0.799", "In -0.321 1.678 0.062", "O 1.004 0.903 -1.645", "O 1.436 2.192 1.112", "O -1.076 2.978 -1.357", "F -2.305 -0.089 -1.041", "F -1.690 2.325 1.554", "O 1.431 -3.173 2.047", "O -0.611 -1.108 -2.587", "O -3.945 1.207 0.579", "H -0.195 -3.433 -0.569", "H 3.410 -0.362 -0.096", "H 1.849 0.943 1.906", "H 1.653 -0.022 3.172", "H 0.466 0.270 -2.178", "H 1.272 2.937 1.709", "H -1.858 3.414 -0.988", "H 0.055 -2.237 -1.564", "H -1.380 -0.723 -2.052", "H 1.736 -2.904 2.927", "H 1.733 0.319 -1.262", "H -1.167 -0.672 0.220", "H -0.958 -1.366 -3.453", "H -3.229 1.690 1.048", "H -3.430 0.678 -0.079"], "intermediate 2": ["O -2.111 -0.688 1.838", "In -0.299 -1.661 1.395", "O 0.299 -3.554 1.986", "O 0.672 2.008 1.755", "O 0.590 -0.746 -0.335", "In -0.585 0.662 -1.528", "O -1.628 1.397 0.361", "O -1.998 -0.871 -1.906", "O 0.992 2.218 -0.915", "F 0.660 0.223 -3.192", "F -1.556 2.174 -2.574", "O -1.561 -2.750 -0.220", "O 3.002 1.076 -2.365", "O 0.777 -0.401 2.745", "H -2.858 -1.215 1.518", "H 0.914 -3.467 2.731", "H 1.423 -0.322 -0.078", "H 0.851 2.662 2.446", "H -1.931 0.597 0.913", "H -1.779 -2.034 -0.928", "H 1.862 1.940 -1.295", "H 1.073 2.197 0.073", "H 3.427 1.648 -3.020", "H -1.055 -3.438 -0.680", "H -0.929 1.800 0.931", "H -2.903 -0.529 -1.861", "H 2.202 0.702 -2.818", "H 0.765 1.089 2.181", "H 1.687 -0.718 2.841"], "saddle 3": ["O -1.816 -0.141 1.622", "In 0.112 -0.958 1.630", "O 0.860 -1.873 3.317", "O 3.541 0.544 -0.816", "O 1.266 -0.699 -0.066", "In 0.076 1.706 -1.423", "O -1.905 1.469 -0.349", "O -0.372 -0.125 -2.321", "O 0.802 2.615 0.316", "F 1.916 1.956 -2.445", "F -0.834 3.197 -2.535", "O -0.839 -2.897 0.792", "O -1.906 -2.104 -1.493", "O 0.912 1.041 2.321", "H -2.478 -0.838 1.503", "H 0.579 -2.800 3.331", "H 0.750 -0.901 -0.869", "H 3.104 1.132 -1.471", "H -1.892 0.815 0.450", "H -0.180 -3.582 0.598", "H 1.706 2.925 0.152", "H 0.866 1.708 1.534", "H -2.783 -1.724 -1.334", "H -1.255 -2.652 -0.092", "H -2.211 2.317 0.009", "H 0.157 -0.267 -3.120", "H -1.345 -1.341 -1.828", "H 2.763 0.041 -0.460", "H 0.406 1.435 3.049"], "the products' complex": ["O -1.679 -0.108 1.524", "In 0.199 -1.039 1.577", "O 0.811 -1.905 3.346", "O 3.425 0.636 -0.745", "O 1.453 -1.109 -0.060", "In -0.020 1.842 -1.489", "O -1.976 1.499 -0.419", "O -0.189 -0.138 -2.121", "O 0.708 2.633 0.304", "F 1.856 2.110 -2.435", "F -0.964 3.216 -2.692", "O -0.936 -2.939 0.826", "O -1.913 -2.038 -1.475", "O 1.072 0.958 2.200", "H -2.380 -0.775 1.467", "H 0.479 -2.814 3.390", "H 0.902 -0.890 -0.844", "H 2.938 1.202 -1.383", "H -1.870 0.845 0.378", "H -0.331 -3.673 0.637", "H 1.571 3.042 0.137", "H 0.926 1.651 1.451", "H -2.774 -1.618 -1.331", "H -1.329 -2.672 -0.059", "H -2.332 2.321 -0.048", "H 0.266 -0.268 -2.966", "H -1.296 -1.292 -1.740", "H 2.732 0.000 -0.425", "H 0.651 1.322 2.994"]}, "run_times": ["search by a learned potential (OrbMol-v2) plus a model of solvation (29 atoms): 656 s on 32 vCPUs (Intel Xeon).", "convergence of saddles, with the descents to their ends, by B3LYP-D4 in C-PCM water, in PySCF, 9 runs (29 atoms): 445 to 1,215 s each on 16 vCPUs (AMD EPYC, Intel Xeon).", "relaxation of the lowest candidates by B3LYP-D4 in C-PCM water, in PySCF, 8 runs (29 atoms): 81 to 662 s each on 16 vCPUs (AMD EPYC, Intel Xeon).", "search by a learned potential (OrbMol-v2) plus a model of solvation, 7 runs (12 to 29 atoms): 74 to 2,843 s each on 16 vCPUs (AMD EPYC, Intel Xeon).", "vibrations by B3LYP-D4 in C-PCM water, in PySCF, 7 runs (29 atoms): 829 to 2,150 s each on 32 vCPUs (AMD EPYC, Intel Xeon).", "def2-TZVPD single points in PySCF, in four functionals in SMD water, and in ωB97M-V also in C-PCM and a vacuum, 13 runs (29 atoms): 789 to 1,354 s each on 8 vCPUs (AMD EPYC, Intel Xeon).", "relaxation of the lowest candidates by B3LYP-D4 in C-PCM water, in PySCF, 2 runs (17 atoms): 216 to 218 s each on 8 vCPUs (AMD EPYC, Intel Xeon).", "vibrations by B3LYP-D4 in C-PCM water, in PySCF, 2 runs (17 atoms): 328 to 355 s each on 16 vCPUs (AMD EPYC).", "def2-TZVPD single points in PySCF, in four functionals in SMD water, and in ωB97M-V also in C-PCM and a vacuum, 7 runs (2 to 17 atoms): 11 to 475 s each on 4 vCPUs (AMD EPYC, Intel Xeon).", "relaxation of the lowest candidates by B3LYP-D4 in C-PCM water, in PySCF, 8 runs (2 to 12 atoms): 12 to 154 s each on 4 vCPUs (AMD EPYC, Intel Xeon).", "vibrations by B3LYP-D4 in C-PCM water, in PySCF, 6 runs (2 to 12 atoms): 7 to 196 s each on 4 vCPUs (AMD EPYC, Intel Xeon).", "search by a learned potential (OrbMol-v2) plus a model of solvation, 3 runs (2 to 10 atoms): 11 to 211 s each on 4 vCPUs (AMD EPYC)."]}